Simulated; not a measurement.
{"formula": "TiNb2Mn3", "space_group": "P4/mmm", "property": "relaxed structure and formation energy", "method": {"name": "r²SCAN", "program": "dft", "known_error": "On magnetic metals in our tests, it missed measured formation enthalpies by 0.08 eV per atom and volumes by 2% on average. Its competing phases and elements may have used any of our builds. Put on one zero, their energies agreed within 0.13 meV per atom in nine of ten, but about one magnetic run in fifty ended in another state."}, "notes": ["A learned potential took the relaxation's first steps, and DFT finished it. No distortion of lower symmetry was looked for, except any that an order of spins or orbitals brings, so the crystal may be unstable against one.", "In our tests the cohesive energies of 22 transition metals missed by 0.4 eV per atom on average, and a compound carries its elements' errors in proportion.", "The states at the Fermi level are averaged over about 0.1 eV.", "A label such as Mn1 counts that element's sites, in the structure's order.", "The formation energy is relative to ω-Ti (lower in r²SCAN than its usual form), bcc Nb and antiferromagnetic δ-Mn (lower in r²SCAN than its usual form).", "Our list of phases has no other structure of this formula, so none was compared."], "caution": "Some of these results are doubtful; see the notes after them.", "values": {"formation_energy_eV_per_atom": -0.026, "energy_above_hull_meV_per_atom": 54, "cohesive_energy_eV_per_atom": 4.57, "band_gap_eV": 0.0, "states_at_fermi_level_per_eV_per_atom": 0.52, "unenhanced_sommerfeld_coefficient_mJ_per_K2_per_mol_of_atoms": 1.22, "density_g_per_cm3": 7.96, "volume_Å3_per_atom": 13.85, "magnetic_order": "ferrimagnetic", "kind_of_order_is_decided_in_this_method": true, "net_moment_μB_per_formula_unit": 0.51, "dimensions_of_bonding": 3, "is_polar": false, "nearest_neighbours_Å": {"Nb–Mn": 2.61, "Ti–Mn": 2.61}, "neighbours": {"Ti": "8 Mn at 2.61 Å, 2 Nb at 2.98 Å and 4 Ti at 3.03 Å", "Nb": "8 Mn (4 at 2.61 and 4 at 2.64 Å), 1 Ti at 2.98 Å and 5 Nb (4 at 3.03 and 1 at 3.08 Å)", "Mn1": "8 Nb at 2.64 Å and 6 Mn at 3.03 Å", "Mn2": "4 Nb at 2.61 Å, 4 Ti at 2.61 Å and 6 Mn (1 at 3.00 and 5 at 3.03 Å)"}, "lowest_mixture_of_other_formulas": [{"formula": "TiMn2", "space_group": "P6_3/mmc", "share_of_atoms": 0.5, "formation_energy_eV_per_atom": -0.134, "structure_is_from": "the Materials Project"}, {"formula": "NbMn2", "space_group": "P6_3/mmc", "share_of_atoms": 0.25, "formation_energy_eV_per_atom": -0.055, "structure_is_from": "the Materials Project"}, {"formula": "Nb", "share_of_atoms": 0.25}], "energy_above_that_mixture_meV_per_atom": 54}, "structure": {"cell": {"a": 3.03, "c": 9.053}, "sites": [["Ti", "1a", 0, 0, 0], ["Nb", "2g", 0, 0, 0.3296], ["Mn", "1d", 0.5, 0.5, 0.5], ["Mn", "2h", 0.5, 0.5, 0.1656]], "relaxed_in": "r²SCAN", "before_relaxation": {"source": "a calculated one from the Alexandria database", "space_group": "P4/mmm", "cell": {"a": 3.045, "c": 9.101}, "sites": [["Ti", "1a", 0, 0, 0], ["Nb", "2g", 0, 0, 0.3294], ["Mn", "1d", 0.5, 0.5, 0.5], ["Mn", "2h", 0.5, 0.5, 0.1643]]}}, "notes_on_the_results": {"notes": ["The hull is built from a list of measured and predicted phases of these elements, in the same method. Most of those were relaxed by a learned potential and then loosely by DFT, which in a few left the potential's cell as it was. Where a further search of such a phase's structure and magnetic order ended lower and lowers the hull, that result counts.", "The relaxed crystal is itself among the listed phases, one from Alexandria.", "DFT often gives a metal weak moments that the real one lacks, so this one's may not be real."]}, "run_times": {"relaxation_and_ground_state": ["The learned potential PET-OMat, first guess at the structure, which DFT may not use (6 atoms): 10 s on 4 vCPUs (AMD EPYC).", "r²SCAN single point, 21 runs: from 6 s (6 atoms, 384 k-points, light settings) to 29 s (12 atoms, 192 k-points, spin-polarised, light settings) on 4 vCPUs (AMD EPYC), summing to 5.3 min.", "r²SCAN single point, 2 runs (12 atoms, 200 k-points, spin-polarised, light settings): 11 to 13 s each on 16 vCPUs (AMD EPYC).", "r²SCAN relaxation (6 atoms, 432 k-points, spin-polarised, 5 steps): 27 s on 4 vCPUs (AMD EPYC).", "r²SCAN single point, 3 runs (6 atoms, spin-polarised, light settings): from 19 s (324 k-points) to 29 s (400 k-points) on 4 vCPUs (AMD EPYC), summing to 70 s.", "r²SCAN single point with band energies (6 atoms, 1,024 k-points, bands at 234 k-points, spin-polarised): 10 s on 16 vCPUs (AMD EPYC).", "Together these used 38 vCPU-minutes."]}}